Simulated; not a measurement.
{"formula": "Ag3HfS4", "space_group": "P-43m", "property": "electric field gradients and quadrupole couplings", "method": {"name": "r²SCAN+rVV10", "program": "dft", "known_error": "In our tests on 74 crystals, 83 quadrupole couplings of various elements lay typically 10% from the measured ones, and within 25% four times in five, though small ones can be far off."}, "notes": ["The gradients are for atoms at rest. Vzz is the tensor's principal value of largest size. A coupling is the size of eQVzz/h, for the isotope's tabulated quadrupole moment Q (Stone, IAEA, INDC(NDS)-0833, 2021).", "Spin–orbit coupling is left out, which can move the gradients at and beside Hf. In our tests it moved some heavy elements' by next to nothing, and Bi's in Bi₂Se₃ by over half."], "caution": "Some of these results are doubtful; see the notes after them.", "values": {"sites": {"Ag": {"Vzz_1e21_V_per_m2": -3.61, "asymmetry": 0.0}, "Hf": {"Vzz_1e21_V_per_m2": 0.0}, "S": {"Vzz_1e21_V_per_m2": -9.05, "asymmetry": 0.0, "Vzz_axis": "along ⟨111⟩ (towards a neighbouring Hf)", "isotope": "33S", "quadrupole_coupling_size_MHz": 15.2, "highest_NQR_line_MHz": 7.59}}}, "structure": {"cell": {"a": 6.044}, "sites": [["Ag", "3c", 0, 0.5, 0.5], ["Hf", "1b", 0.5, 0.5, 0.5], ["S", "4e", 0.2711, 0.2711, 0.2711]], "relaxed_in": "r²SCAN+rVV10", "starting_structure": "a guess, made by putting other elements into a known structure and scaling its cell"}, "ground_state": {"method": "r²SCAN+rVV10", "program": "dft", "energy_above_hull_meV_per_atom": 208, "magnetic_order": "none"}, "notes_on_the_results": {"notes": ["Among the atoms of S, Vzz lies along 4 different directions.", "By Löwdin's projections, S's p orbital along the axis of Vzz holds 1.63 electrons, and the two across it 1.53 each on average. These counts move charge from anions to cations, so they compare only between sites with like neighbours, and to about 0.03 electron. In our tests an imbalance of under 0.2 electron followed the gradient poorly.", "At Ag, a coarser mesh of k-points may change the gradient by up to a quarter, or by 0.04 × 10²¹ V/m² where it is small."]}, "run_times": {"this_property": ["r²SCAN+rVV10 single point with electric field gradients (8 atoms, 2,048 k-points): 14 s on 16 vCPUs (AMD EPYC).", "r²SCAN+rVV10 single point with electric field gradients (8 atoms, 864 k-points): 28 s on 4 vCPUs (AMD EPYC).", "r²SCAN+rVV10 single point (8 atoms, 500 k-points): 27 s on 4 vCPUs (AMD EPYC).", "Together these used 7.4 vCPU-minutes."]}}